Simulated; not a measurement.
{"formula": "ZrSi", "space_group": "Pnma", "property": "relaxed structure and ground state", "method": {"name": "LDA", "program": "dft", "in_general": "The crystal is relaxed with density functional theory in a plane-wave PAW code, using LDA, the local density approximation, with spin. DFT starts from a learned potential's guess (PET-MAD or PET-OMat) where that lies near the starting structure, and from the starting structure too where the guess goes far. A few collinear magnetic orders are tried wherever a moment survives, and the relaxation keeps the starting symmetry unless such an order lowers it. All this is at 0 K, for perfectly ordered crystals, without zero-point energy, spin–orbit coupling, a Hubbard U or long-range dispersion forces.", "caveats": ["Its PAW files were made for PBE, and in tests two programs' LDA formation energies typically differed by 0.01 eV per atom, and by 0.02 in oxides."]}, "structure": {"cell": {"a": 6.901, "b": 3.747, "c": 5.245}, "sites": [["Zr", "4c", 0.1756, 0.25, 0.1255], ["Si", "4c", 0.0429, 0.25, 0.6386]], "relaxed_in": "LDA", "starting_structure": "a calculated one from the Materials Project", "before_relaxation": {"space_group": "Pnma", "cell": {"a": 7.007, "b": 3.793, "c": 5.317}, "sites": [["Zr", "4c", 0.1752, 0.25, 0.1246], ["Si", "4c", 0.0427, 0.25, 0.6369]]}}, "values": {"volume_Å3_per_atom": 16.95, "density_g_per_cm3": 5.84, "formation_energy_eV_per_atom": -1.018, "band_gap_eV": 0.0, "magnetic_order": "none"}, "notes_on_the_results": {"notes": ["Relaxed ZrSi: space group Pnma, 8 atoms in the primitive cell, 16.95 Å³ per atom, 5.84 g/cm³", "Neighbours: Zr has 7 Si at 2.70 to 2.89 Å and 6 Zr (2 at 3.33 and 4 at 3.38 Å). Si has 2 Si at 2.44 Å (100° apart) and 7 Zr at 2.70 to 2.89 Å.", "Formation energy: −1.018 eV per atom, from ω-Zr (space group P6/mmm; LDA puts this form 15 meV per atom lower than hcp Zr) and Si (space group Fd-3m).", "Magnetism: no moments. No lower state came from starting with parallel spins.", "Band gap (LDA): none, as the valence and conduction bands overlap, by at least 0.67 eV. The density of states at the Fermi level, averaged over about 0.1 eV, is 0.25 per eV per atom."]}, "run_times": {"this_calculation": ["LDA single point, 5 runs (8 atoms): from 5 s (240 k-points, light settings) to 10 s (630 k-points) on 4 vCPUs (Intel Xeon), summing to 36 s.", "LDA relaxation (8 atoms, 280 k-points, 5 steps): 12 s on 4 vCPUs (Intel Xeon).", "LDA single point with band energies, 3 runs (8 atoms, 320 k-points): from 6 s (bands at 10 k-points) to 15 s (bands at 290 k-points) on 4 vCPUs, summing to 29 s.", "LDA single point with band energies (8 atoms, 320 k-points, bands at 881 k-points): 8 s on 16 vCPUs (AMD EPYC).", "Together these used 7.3 vCPU-minutes."]}}